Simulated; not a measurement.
{"material": "amorphous SiO₂/largely crystalline HfO₂ with an oxide layer of 75% Ge and 25% In", "family": "dipole layers between amorphous silica and largely crystalline hafnia", "design": {"dopant": "In", "codopant": "Ge", "share": 75}, "added_cations_1e14_per_cm2": {"Ge": 5.44, "In": 1.81}, "method": "Learned potentials made this structure. NEP89 quenched the two films, and PET-MAD relaxed them, and then, with every mass set to 25 u, melted the middle of the stack at 5000 K, held it at 3200 K for 4.5 ps, cooled it to 1400 K in 9 ps and then to 100 K, and relaxed it. r²SCAN at 500 eV (PAW, Γ point, dipole correction) then relaxed it for up to 12 steps, towards 0.12 eV/Å. Atoms tagged 0 stayed where the potentials put them, and those tagged 2 moved as one body. The undoped stacks' and crystalline oxides' values were calculated beforehand in the DFT code, with the same PAW files. A threshold shift is the vacuum step of a blank, which is the same stack with a layer of HfO₂, less this stack's.", "check_against_measurements": "This method missed its check: for six elements, differences between mean shifts were 0.32 V off, where 0.25 was allowed and predicting no change gives 0.44. That supports a large change's direction, and not its size. The other quantities are unchecked. No measured shift was compared for Ge. No measured shift was compared for In.", "limits": "There is no silicon channel, gate metal or fixed charge, and the layer was put at the interface by hand. The potentials have no explicit long-range electrostatics. PET-MAD's energies favour large dipoles more than r²SCAN's do, so it probably exaggerates differences between layers. The slab's free faces can set its gap. The melt's height is fixed by an assumed volume for each oxide, which the added thickness mostly repeats.", "note": "This is one small glass. Its step scatters from glass to glass by 0.6 to 1.2 V, depending on the layer, so only the mean of many is a prediction. A state's shares are as the DFT code divides it among the atoms, and another division would give other shares.", "zero_of_the_shifts": "The blank only adds HfO₂ to HfO₂, which should shift nothing, yet its vacuum step lies 0.26 ± 0.05 V from that of the stack with no layer, for an unknown cause. So the zero of these shifts is unsure by about that much, and those from the blank were mostly more negative than the measured ones. This layer's mean shift is negative from the blank and positive from the stack with no layer, so the calculation doesn't show which way it moves a threshold.", "threshold_shift_of_all_cells_V": {"mean": -0.107, "standard_error": 0.071, "cells": 124, "mean_from_the_stack_with_no_layer": 0.168}, "r2SCAN": {"vacuum_step_hafnia_less_silica_eV": -2.244, "slab_gap_eV": 3.38, "highest_filled_state_shares": {"Si": 0.02, "O": 0.95, "Hf": 0.0, "In": 0.02, "Ge": 0.01}, "lowest_empty_state_shares": {"Si": 0.0, "O": 0.56, "Hf": 0.11, "In": 0.05, "Ge": 0.28}, "threshold_shift_V": 0.826, "largest_force_left_eV_per_angstrom": 0.08, "dopants": {"Ge": {"effective_coordination_number": 4.05, "oxygen_bond_angstrom": 1.772, "share_of_its_oxygens_on_Si": 0.41, "share_of_its_oxygens_on_Hf": 0.45}, "In": {"effective_coordination_number": 4.08, "oxygen_bond_angstrom": 2.067, "share_of_its_oxygens_on_Si": 0.44, "share_of_its_oxygens_on_Hf": 0.67}}, "Si_O_Si_bridges": 40, "oxygens_on_one_Si": 16, "O_O_bonds": 0}, "structure_from_the_learned_potentials": {"cell_angstrom": [10.5, 10.5, 29.0], "elements": "Si O O Si Si Si Si O O Si Si O Si O O O O O O Si O O Si O O O O Si O Si O Si O O O O O O Si O O O Si O Si O Si Si O Si O Si Si O O Si O O O O O O O Si O Si O O O O O O O O O Hf Hf Hf O O O Hf O Hf O Hf O Hf Hf Hf O O O Hf O O Hf Hf O O Hf Hf O O O Hf O O Hf O O Hf O O O O O Hf Hf O O Hf O O Hf O O Hf Hf O O O O O O O O O O O Hf O O O O In O O O O O Ge O O O Ge In O Ge O O Ge O Ge O O Ge", "tags": "00011000001101010111011001100101111101110100111110001101111001001010101012121222221222212211211211212121112211121121212211221222211121121121112211111111111111111111111", "positions_angstrom": [[0.76, 0.581, 5.842], [4.452, 4.374, 8.008], [8.65, 3.185, 6.731], [5.885, 8.869, 14.679], [9.566, 4.262, 10.552], [4.683, 7.5, 6.541], [5.706, 1.906, 5.934], [0.191, 9.733, 6.548], [2.17, 0.05, 5.189], [8.631, 1.666, 6.142], [5.815, 8.445, 9.859], [4.391, 7.714, 10.263], [9.533, 9.768, 7.691], [3.825, 5.197, 12.88], [4.379, 6.017, 5.928], [7.17, 9.303, 15.572], [1.183, 1.844, 6.767], [5.801, 10.082, 13.622], [8.216, 3.509, 11.101], [9.49, 1.108, 14.003], [5.341, 3.475, 5.67], [5.6, 9.865, 9.024], [8.664, 2.572, 16.54], [3.704, 10.429, 7.444], [3.813, 7.754, 7.897], [1.747, 10.446, 10.713], [0.248, 7.067, 13.255], [9.352, 4.511, 7.334], [2.787, 3.875, 6.031], [4.917, 4.586, 11.915], [4.206, 8.718, 5.551], [1.016, 2.717, 12.334], [10.281, 9.945, 9.097], [8.274, 7.598, 12.315], [0.074, 1.537, 12.881], [6.605, 1.044, 11.41], [7.197, 1.58, 5.391], [6.288, 8.976, 11.312], [3.31, 4.322, 9.17], [6.126, 5.72, 11.721], [8.646, 0.603, 7.384], [4.195, 4.069, 10.515], [1.56, 3.396, 6.978], [2.054, 3.38, 8.524], [3.153, 7.342, 9.288], [5.758, 3.332, 12.573], [9.79, 7.186, 11.936], [3.031, 0.887, 10.991], [1.811, 8.201, 9.438], [7.62, 7.162, 7.69], [9.89, 1.242, 5.148], [4.726, 0.668, 8.474], [5.728, 10.324, 12.022], [4.144, 0.047, 11.784], [8.622, 8.436, 7.687], [0.825, 9.273, 10.119], [6.886, 7.36, 9.192], [3.831, 1.361, 9.627], [7.939, 6.774, 16.173], [9.582, 4.357, 8.931], [0.354, 4.46, 6.699], [10.419, 8.467, 11.173], [4.675, 0.869, 5.214], [4.265, 4.461, 6.383], [0.352, 3.412, 11.016], [3.661, 10.243, 5.819], [2.666, 5.806, 9.375], [8.454, 5.859, 7.106], [2.607, 0.459, 17.946], [5.608, 1.663, 7.551], [8.173, 5.373, 13.797], [6.298, 7.531, 6.803], [10.169, 1.624, 20.08], [6.521, 1.567, 23.849], [10.137, 8.582, 20.153], [5.082, 1.566, 22.324], [6.093, 1.855, 18.475], [10.338, 5.061, 22.319], [6.195, 10.315, 22.037], [8.965, 5.06, 23.788], [3.669, 6.821, 21.844], [10.333, 1.565, 22.32], [9.541, 3.17, 17.872], [5.08, 8.567, 22.329], [3.667, 10.319, 21.841], [7.668, 10.314, 23.421], [8.927, 3.306, 21.836], [3.367, 6.723, 19.659], [7.671, 6.814, 23.422], [7.671, 3.311, 23.419], [2.458, 2.147, 11.819], [3.059, 4.92, 16.106], [3.709, 8.571, 23.801], [0.456, 5.032, 18.107], [6.899, 3.575, 19.062], [8.921, 6.816, 21.837], [3.667, 10.356, 19.66], [8.874, 10.219, 19.696], [1.269, 8.566, 23.848], [9.719, 4.966, 19.939], [2.418, 6.816, 23.426], [8.632, 3.138, 19.739], [6.204, 3.314, 22.028], [0.056, 10.473, 18.304], [9.659, 10.004, 14.112], [3.388, 3.434, 19.811], [0.954, 3.313, 22.028], [6.526, 5.062, 23.849], [0.825, 8.474, 18.184], [9.751, 5.795, 11.095], [2.343, 8.645, 19.543], [2.42, 3.314, 23.423], [7.482, 1.6, 17.052], [9.669, 1.803, 15.511], [0.947, 6.816, 22.035], [2.049, 4.949, 19.64], [0.945, 10.317, 22.035], [8.692, 6.984, 19.789], [2.416, 10.317, 23.425], [8.961, 8.566, 23.792], [1.086, 3.772, 13.535], [6.162, 8.359, 18.765], [3.711, 1.566, 23.798], [3.676, 3.312, 21.84], [3.276, 7.083, 16.355], [6.196, 6.817, 22.038], [1.274, 5.063, 23.849], [10.332, 8.566, 22.321], [5.087, 5.063, 22.325], [2.081, 8.748, 16.587], [3.438, 2.031, 15.532], [1.969, 6.611, 17.894], [8.917, 10.316, 21.835], [4.562, 5.09, 20.208], [4.34, 3.077, 17.995], [6.521, 8.565, 23.852], [4.812, 1.647, 20.192], [10.155, 8.543, 16.261], [1.268, 1.569, 23.85], [7.601, 1.25, 19.762], [0.757, 8.742, 14.517], [5.292, 10.309, 18.385], [3.714, 5.065, 23.794], [8.961, 1.56, 23.794], [7.918, 3.886, 15.958], [3.149, 0.02, 15.853], [8.077, 1.809, 13.531], [2.284, 1.582, 20.092], [7.513, 8.729, 20.288], [4.553, 8.815, 15.643], [6.016, 7.388, 14.029], [7.237, 2.496, 12.164], [10.35, 5.224, 16.144], [7.052, 6.589, 18.901], [2.016, 10.121, 14.219], [7.083, 6.5, 12.951], [1.989, 5.503, 13.648], [8.126, 9.034, 18.009], [1.149, 1.36, 18.734], [2.33, 7.213, 14.618], [4.766, 8.501, 20.239], [8.428, 8.438, 16.369], [10.043, 6.855, 18.298], [3.152, 3.266, 16.658], [4.52, 7.19, 18.031], [1.655, 3.017, 17.852], [8.716, 5.354, 15.479]]}, "structure_after_r2SCAN": {"cell_angstrom": [10.5, 10.5, 29.0], "elements": "Si O O Si Si Si Si O O Si Si O Si O O O O O O Si O O Si O O O O Si O Si O Si O O O O O O Si O O O Si O Si O Si Si O Si O Si Si O O Si O O O O O O O Si O Si O O O O O O O O O Hf Hf Hf O O O Hf O Hf O Hf O Hf Hf Hf O O O Hf O O Hf Hf O O Hf Hf O O O Hf O O Hf O O Hf O O O O O Hf Hf O O Hf O O Hf O O Hf Hf O O O O O O O O O O O Hf O O O O In O O O O O Ge O O O Ge In O Ge O O Ge O Ge O O Ge", "tags": "00011000001101010111011001100101111101110100111110001101111001001010101012121222221222212211211211212121112211121121212211221222211121121121112211111111111111111111111", "positions_angstrom": [[0.76, 0.581, 5.842], [4.452, 4.374, 8.008], [8.65, 3.185, 6.731], [5.985, 8.804, 14.654], [9.606, 4.218, 10.543], [4.683, 7.5, 6.541], [5.706, 1.906, 5.934], [0.191, 9.733, 6.548], [2.17, 0.05, 5.189], [8.631, 1.666, 6.142], [5.811, 8.433, 9.852], [4.384, 7.71, 10.266], [9.533, 9.768, 7.691], [3.879, 5.11, 12.925], [4.379, 6.017, 5.928], [7.287, 9.248, 15.519], [1.183, 1.844, 6.767], [5.835, 10.026, 13.62], [8.27, 3.457, 11.107], [9.55, 1.066, 13.984], [5.341, 3.475, 5.67], [5.592, 9.861, 9.038], [8.739, 2.532, 16.508], [3.704, 10.429, 7.444], [3.813, 7.754, 7.897], [1.78, 10.412, 10.714], [0.304, 7.016, 13.253], [9.352, 4.511, 7.334], [2.787, 3.875, 6.031], [4.952, 4.529, 11.914], [4.206, 8.718, 5.551], [1.055, 2.686, 12.311], [10.274, 9.928, 9.108], [8.329, 7.552, 12.293], [0.125, 1.498, 12.861], [6.667, 0.986, 11.414], [7.197, 1.58, 5.391], [6.311, 8.93, 11.31], [3.314, 4.311, 9.171], [6.156, 5.669, 11.712], [8.646, 0.603, 7.384], [4.2, 4.054, 10.519], [1.56, 3.396, 6.978], [2.054, 3.38, 8.524], [3.153, 7.334, 9.282], [5.806, 3.274, 12.554], [9.849, 7.137, 11.927], [3.062, 0.858, 10.992], [1.809, 8.193, 9.393], [7.62, 7.162, 7.69], [9.89, 1.242, 5.148], [4.726, 0.668, 8.474], [5.766, 10.28, 12.017], [4.187, 0.024, 11.777], [8.622, 8.436, 7.687], [0.844, 9.257, 10.106], [6.882, 7.35, 9.189], [3.84, 1.361, 9.63], [8.066, 6.731, 16.121], [9.582, 4.357, 8.931], [0.354, 4.46, 6.699], [10.488, 8.421, 11.183], [4.675, 0.869, 5.214], [4.265, 4.461, 6.383], [0.398, 3.359, 10.982], [3.661, 10.243, 5.819], [2.674, 5.797, 9.385], [8.454, 5.859, 7.106], [2.687, 0.433, 17.94], [5.608, 1.663, 7.551], [8.252, 5.313, 13.748], [6.298, 7.531, 6.803], [10.226, 1.575, 20.067], [6.56, 1.535, 23.824], [10.2, 8.556, 20.127], [5.122, 1.534, 22.299], [6.161, 1.829, 18.451], [10.378, 5.029, 22.294], [6.234, 10.283, 22.012], [9.005, 5.028, 23.763], [3.708, 6.789, 21.819], [10.372, 1.533, 22.296], [9.611, 3.117, 17.844], [5.12, 8.535, 22.304], [3.706, 10.287, 21.816], [7.707, 10.282, 23.397], [8.966, 3.274, 21.811], [3.428, 6.681, 19.637], [7.71, 6.781, 23.397], [7.711, 3.278, 23.395], [2.503, 2.116, 11.83], [3.127, 4.87, 16.121], [3.749, 8.539, 23.776], [0.532, 5.005, 18.075], [6.968, 3.542, 19.051], [8.96, 6.784, 21.812], [3.733, 10.321, 19.638], [8.944, 10.189, 19.658], [1.308, 8.534, 23.824], [9.777, 4.932, 19.91], [2.457, 6.784, 23.401], [8.702, 3.102, 19.708], [6.243, 3.282, 22.003], [0.136, 10.443, 18.273], [9.742, 9.962, 14.096], [3.436, 3.394, 19.788], [0.994, 3.281, 22.004], [6.566, 5.03, 23.824], [0.915, 8.437, 18.157], [9.81, 5.74, 11.106], [2.419, 8.612, 19.53], [2.459, 3.281, 23.398], [7.54, 1.58, 17.018], [9.746, 1.752, 15.493], [0.986, 6.783, 22.011], [2.103, 4.917, 19.624], [0.984, 10.284, 22.01], [8.76, 6.957, 19.75], [2.455, 10.285, 23.4], [9.001, 8.534, 23.767], [1.111, 3.748, 13.508], [6.228, 8.328, 18.724], [3.75, 1.534, 23.773], [3.716, 3.28, 21.815], [3.374, 7.031, 16.338], [6.235, 6.784, 22.013], [1.314, 5.031, 23.824], [10.371, 8.534, 22.296], [5.126, 5.031, 22.3], [2.218, 8.713, 16.602], [3.55, 1.967, 15.54], [2.043, 6.578, 17.877], [8.957, 10.284, 21.81], [4.612, 5.049, 20.189], [4.411, 3.045, 17.985], [6.561, 8.533, 23.827], [4.876, 1.616, 20.166], [10.275, 8.501, 16.236], [1.308, 1.537, 23.825], [7.667, 1.215, 19.719], [0.848, 8.719, 14.477], [5.349, 10.278, 18.342], [3.754, 5.032, 23.769], [9.0, 1.528, 23.77], [8.021, 3.853, 15.918], [3.281, -0.046, 15.855], [8.125, 1.75, 13.53], [2.335, 1.544, 20.091], [7.574, 8.7, 20.237], [4.684, 8.731, 15.66], [6.098, 7.321, 14.013], [7.29, 2.443, 12.158], [10.457, 5.183, 16.103], [7.137, 6.566, 18.836], [2.132, 10.072, 14.222], [7.148, 6.439, 12.916], [2.028, 5.469, 13.638], [8.228, 8.996, 17.967], [1.227, 1.322, 18.709], [2.402, 7.171, 14.621], [4.845, 8.468, 20.21], [8.543, 8.393, 16.33], [10.123, 6.819, 18.268], [3.231, 3.214, 16.643], [4.594, 7.135, 18.028], [1.736, 2.977, 17.845], [8.825, 5.309, 15.419]]}, "run_times": ["melt and quench of 2 cells with the learned potential PET-MAD, 64 runs (167 atoms): 2,345 to 8,513 s each on 4 vCPUs (AMD EPYC, Intel Xeon).", "r²SCAN relaxation, 126 runs (167 atoms): 116 to 744 s each on 16 vCPUs (AMD EPYC, Intel Xeon).", "HSE06 single point, 4 runs (167 atoms): 436 to 985 s each on 16 vCPUs (AMD EPYC, Intel Xeon).", "r²SCAN relaxation (167 atoms): 988 s on 16 vCPUs (Intel Xeon)."]}